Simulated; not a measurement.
{"formula": "LaRhAuSn2", "space_group": "P4/nmm", "property": "orbital make-up of the electronic states", "method": {"name": "r²SCAN, with Löwdin's projections of the states", "program": "our DFT code", "known_error": "In our tests on 61 crystals, our DFT code and VASP agreed within 0.05 eV on a centre and 1 point on a share nine times in ten, but another choice of orbitals often changes a share by 10 to 60% of itself, and typically moves a centre by 0.1 eV, or by 0.3 for an early metal's d and 0.7 for a metal's p."}, "notes": ["Our DFT code projects the states on free atoms' orbitals, made orthogonal by Löwdin's method, and our own script averages over energy, so counts and shares are approximate.", "A shell's centre is the mean energy of the middle 80% of its filled states, over all its element's atoms, and its marks are the means around their 10% and 90% points. Its count includes its share of the bonds, so a formally empty shell has one too.", "Energies are from the Fermi level, and states are counted down to −12 eV, or −17 for La 5d, Sn 5s and Sn 5p. A shell may have gaps between its marks, so its centre is a mean and needn't be a level. Weight in a distant band can pull a mark far out, and the centre too.", "Densities of states are of both spins, and are converged to about 5%, except beside narrow peaks and in dips. Those at the Fermi level are averaged over about 0.1 eV, so beside a steep edge they take in its tail.", "The rest of the states lies in shells that aren't named, such as most elements' outer s, or in no orbital, as between the atoms. Most metals' empty p shells aren't projected on, so their neighbours' counts and shares take in part of that weight.", "The d shell of La is wide enough to take in part of the neighbours' states, so its weight in the filled states and at the Fermi level can be too high.", "The f shell of La is empty in the free atom, so its count is mixed in from other states, and its weight in the filled states and at the Fermi level depends much on the projection.", "These states are calculated without spin–orbit coupling, which would split Au 5d and Sn 5p."], "values": {"filled_shells": {"La 5d": {"electrons_per_atom": 2.1, "centre_eV": -2.21, "lower_mark_eV": -6.9, "upper_mark_eV": -0.3}, "La 4f": {"electrons_per_atom": 0.2, "centre_eV": -1.56, "lower_mark_eV": -4.9, "upper_mark_eV": -0.2}, "Rh 4d": {"electrons_per_atom": 8.5, "centre_eV": -2.38, "lower_mark_eV": -4.0, "upper_mark_eV": -1.0}, "Au 5d": {"electrons_per_atom": 9.6, "centre_eV": -4.81, "lower_mark_eV": -5.8, "upper_mark_eV": -3.4}, "Sn 5s": {"electrons_per_atom": 1.4, "centre_eV": -7.73, "lower_mark_eV": -9.3, "upper_mark_eV": -2.9}, "Sn 5p": {"electrons_per_atom": 2.7, "centre_eV": -2.93, "lower_mark_eV": -5.9, "upper_mark_eV": -0.5}}, "states_at_the_fermi_level_per_eV_per_atom": 0.48, "mean_states_per_eV_per_atom_in_ranges_from_the_fermi_level": {"−1.5 to 0 eV": 0.66, "−0.3 to 0 eV": 0.51, "0 to 0.3 eV": 0.43, "0 to 1.5 eV": 0.38}, "shares_at_the_fermi_level_percent": {"Sn 5p": 33, "La 5d": 29, "Rh 4d": 19, "La 4f": 4, "Au 5d": 4, "Sn 5s": 3, "the rest": 8}, "states_at_the_fermi_level_per_eV_per_atom_of_its_element": {"La 5d": 0.7, "La 4f": 0.1, "Rh 4d": 0.46, "Au 5d": 0.087, "Sn 5s": 0.031, "Sn 5p": 0.4}}, "structure": {"origin_choice": 2, "cell": {"a": 4.643, "c": 10.687}, "sites": [["La", "2c", 0.25, 0.25, 0.2497], ["Rh", "2c", 0.25, 0.25, 0.6176], ["Au", "2a", 0.75, 0.25, 0], ["Sn", "2b", 0.75, 0.25, 0.5], ["Sn", "2c", 0.25, 0.25, 0.8561]], "relaxed_in": "r²SCAN", "starting_structure": "a calculated one from the Open Quantum Materials Database"}, "ground_state": {"method": "r²SCAN", "program": "our DFT code", "energy_above_hull_meV_per_atom": 0, "magnetic_order": "none"}, "notes_on_the_results": {"notes": ["Within 1.5 eV of the Fermi level the density of states, per eV and atom and averaged over about 0.1 eV, is highest (0.75) at −0.80 eV. Within 1.5 eV of the Fermi level it is lowest (0.32) at +0.85 eV."]}, "run_times": {"this_property": ["Our DFT code, r²SCAN single point with density of states (10 atoms, 256 k-points, 1,176-point k-mesh for the density of states): 25 s on 16 vCPUs (AMD EPYC)."]}}